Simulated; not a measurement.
{"property": "capture of carriers at a defect's level", "host": "Hf₀.₅Zr₀.₅O₂ in hafnia's polar orthorhombic form, with Hf and Zr in alternate (001) planes", "formula": "HfZrO4", "space_group": "Pc", "defect": "La on a site of Zr next to Y on a site of Zr", "symbol": "La_Zr–Y_Zr", "level": "(-1/-2)", "method": "Every value is calculated by DFT, and not measured, in our plane-wave PAW DFT code. Each is under its method's name: the screened hybrid HSE06; DD-r²SCAN, which is r²SCAN with a share of 1/ε∞ = 0.205 of unscreened exact exchange; the middle-range hybrid HISS; or plain r²SCAN, whose gap is too narrow. The cell has 144 sites, on r²SCAN's lattice, with one mean-value k-point and smooth cutoffs centred on 510 eV (HSE06 and HISS) and 540 eV (DD-r²SCAN and r²SCAN). Each charge's start came from a search of many sites, shapes and spins in r²SCAN and HSE06, on an earlier build. HSE06 relaxed those starts. To find two states that a downhill path joins, one charge's structure is then given the other charge and relaxed. Each method relaxed both states at those spins, and followed each along the line through the minima, with closed shells kept unpolarised. Lower electronic states were searched for at both minima's structures, and not at the other points. The points take a looser SCF tolerance than the default, which moved a test's energy by under 0.2 meV. Where the carrier leaves its orbital on the defect, the difference of the two curves is extended as a straight line. Levels have Kumagai and Oba's correction (Phys. Rev. B 89, 195205), and count from that method's own band edges. The ions beyond the cell are added, as a second vibration that a point charge displaces, to the relaxation energies, Huang–Rhys factors, light, barriers and cross-sections. Cross-sections follow Alkauskas, Yan and Van de Walle (Phys. Rev. B 90, 075202), on each method's anharmonic curves. All take HSE06's electron–phonon coupling with the bands within 26 meV of the edge, uncorrected for the cell's charge, and a point charge's Sommerfeld factor at HSE06's harmonic mean mass. That analysis is by our own code. There is no spin–orbit coupling, dispersion term, vibrational entropy or narrowing of the gap by vibrations.", "lab_check": {"result": "This kind missed most of the marks that were set before it was compared with measurements. Only its levels passed. The figures are HSE06's, mostly for Si, Ge and GaN, and no gate oxide or silicon nitride was checked.", "levels": "Passed in HSE06 and DD-r²SCAN, and missed in the other two. 55 of 57 were found, and missed by 0.13 eV on average (10% of the gap), and by up to 0.67. DD-r²SCAN's missed by 0.13, HISS's by 0.18 and r²SCAN's by 0.28. Differences within a host missed by 0.14 eV, which is 90% of their mean size, though those over 0.2 eV had the right sign in 93% of pairs. The only three in oxides (Ga₂O₃ and ZnO) were all about 0.4 eV too shallow (34 to 71% of their depth). HSE06's gaps of GaN and AlN are 8% too narrow, and the other hybrids' 5 to 16% too wide. Oxides' gaps may be further off.", "relaxation_energies": "Missed. 20 were too large by 0.17 eV on average (53% of the measured mean), as an offset and not a factor, and the other hybrids' were larger still. In GaN about 0.07 eV of that comes from how the measured ones are defined. Changes within a host were good to 28%, and those over 0.1 eV had the right sign in 96% of pairs. Ten phonon energies were 37% too low, largely as they leave out the ions beyond the cell.", "light": "Missed. All 16 energies were too low, by 0.45 eV on average (17%; DD-r²SCAN's missed by 12% and HISS's by 11%) and by up to 1.3 in ZnO, though changes over 0.2 eV within a host all had the right sign. Ten widths in GaN were within 11% on average, but their order was unreliable.", "cross_sections": "Missed badly. 30 of 44 got a value. The 16 that release under three times their relaxation energy were off by a median factor of 10, and by up to 10⁵. The other 14 were off by a median factor of about 6,000, and by up to 10¹⁰ or more, nearly all too low, as were all 7 at attractive centres.", "barriers": "Missed. The cross-sections' own had a value for only 11, which missed by 0.02 eV on average, or as much as their size. Of the 16 classical barriers on the curves, 8 were under 0.1 eV, and the rest were 0.12 to 2.3 eV. So a high barrier or a small cross-section here doesn't show that the real capture is slow."}, "known_error": "A random sample, of 69 levels of 25 defects, was repeated in HSE06 in a cell about twice as large, at one k-point. In gaps over 2 eV the levels moved by 0.3% of the gap on average, the relaxation energies by 1.5% of their mean and the barriers by 5% of theirs. In narrower gaps those were 1.3%, 7% and 27%, the last mostly in a few cases. Cross-sections typically moved under twofold, but at worst by over 10⁵ (in Ge). By the later, fuller set of those repeats, about one in nine distances between the minima, and one in seven Huang–Rhys factors, moved by 10% or more. Searching 26 crossings in all coordinates changed their barriers by about 20% of their mean, and lowered 5 by over 0.1 eV. In a small cell, VASP's HSE06 repeated 172 sums of the two relaxation energies to 0.3% of their mean in the wider gaps, and to 0.5% in the narrower. In one more it ended in another electronic state, and was 55% higher. A barrier that rests on an extended curve is rough. Searching 61 defects again, with three times the random moves, found a lower state at 7 of their 183 stable charges (4%).", "definitions": "Q is the mass-weighted distance along the straight line from the higher charge's minimum (x = 0) to the lower's (x = 1). A charge's relaxation energy is its energy at the other's structure above its own minimum. Its phonon energy is from the cell's curvature along Q about that minimum, and its Huang–Rhys factor counts the phonons in its relaxation. A barrier on the curves is the least classical energy at which the two states meet, with the carrier at its band's edge. Tunnelling or a crossing off the line can make a real activation energy far lower, and a repulsive centre's field adds to it. Marcus's is (released − λ)²/4λ, for the mean relaxation energy λ, where the two are within twofold. A capture is inverted if it releases more than the final charge's relaxation energy. Light's energies are vertical ones, between the level and that band's edge. They're given where they lie in the gap and both charges keep the carrier on the defect, and don't show that it glows. A width is at half height, for a Gaussian. It takes one vibration along the line for all those in the cell, and so is narrower than they would give wherever soft and stiff ones both take part. A cross-section is for direct capture by many phonons alone, into one final structure, and is the coefficient over √(3kT/m), with the density-of-states mass. It leaves out capture through excited or hydrogen-like states, other vibrations, Auger capture and light, so a real one can be far larger. The carrier is taken to be in its band, though many oxides trap holes by themselves. A host's atom between the sites, with an empty site beside it, has sometimes just swung aside by about 1 Å, with its bonds whole. A small v is a vacancy.", "notes_with_values_in_HSE06_unless_they_name_another_method": ["In this host HSE06 traps a hole with no defect, about 0.35 eV from its band's edge. So a defect binds one only by as much as its level is deeper than that.", "Some of these results are doubtful; see the notes after them."], "band_gap_eV": {"HSE06": 5.62, "DD-r²SCAN": 6.33, "HISS": 6.49, "r²SCAN": 4.47}, "level_above_valence_band_eV": {"HSE06": 1.02, "DD-r²SCAN": 1.39, "HISS": 1.47, "r²SCAN": 0.41}, "distance_between_the_minima_u½Å": {"HSE06": 2.95, "DD-r²SCAN": 2.93, "HISS": 3.0, "r²SCAN": 2.58}, "longest_move_of_an_atom_Å": {"HSE06": 0.28, "DD-r²SCAN": 0.27, "HISS": 0.29, "r²SCAN": 0.22}, "part_of_each_relaxation_energy_from_ions_beyond_the_cell_eV": 0.29, "states": [{"charge": -1, "net_spin_μB": 1, "structure_in_HSE06": "One Y lies on a 7-fold site of Zr, with 8 O at 2.14 to 2.92 Å. One La lies on a 7-fold site of Zr, with 8 O at 2.29 to 2.94 Å. Those two atoms are 3.71 Å apart.", "relaxation_is_a_rough_one_from_an_extended_curve_in": "HSE06, DD-r²SCAN and r²SCAN", "relaxation_energy_eV": {"HSE06": 1.1, "DD-r²SCAN": 1.18, "HISS": 1.29, "r²SCAN": 0.77}, "phonon_energy_meV": {"HSE06": 31, "DD-r²SCAN": 32, "HISS": 34, "r²SCAN": 26}, "Huang_Rhys_factor": {"HSE06": 29.0, "DD-r²SCAN": 31.0, "HISS": 33.0, "r²SCAN": 22.0}}, {"charge": -2, "net_spin_μB": 0, "structure_in_HSE06": "One Y lies on a 7-fold site of Zr, with 7 O at 2.17 to 2.35 Å. One La lies on a 7-fold site of Zr, with 8 O at 2.19 to 2.99 Å. Those two atoms are 3.70 Å apart.", "relaxation_energy_eV": {"HSE06": 1.54, "DD-r²SCAN": 1.57, "HISS": 1.67, "r²SCAN": 1.19}, "phonon_energy_meV": {"HSE06": 34, "DD-r²SCAN": 34, "HISS": 35, "r²SCAN": 33}, "Huang_Rhys_factor": {"HSE06": 41.0, "DD-r²SCAN": 41.0, "HISS": 43.0, "r²SCAN": 31.0}}], "electron_capture": {"reaction": "La_Zr–Y_Zr(-1) + e⁻ → La_Zr–Y_Zr(-2)", "centre": "repulsive", "energy_released_eV": {"HSE06": 4.6, "DD-r²SCAN": 4.94, "HISS": 5.03, "r²SCAN": 4.06}, "Marcus's_barrier_eV": {"HSE06": 2.05, "DD-r²SCAN": 2.31, "HISS": 2.12, "r²SCAN": 2.41}, "emitted_light_eV": {"HSE06": 3.06, "DD-r²SCAN": 3.37, "HISS": 3.35, "r²SCAN": 2.87}, "its_width_at_0_K_eV": {"HSE06": 0.64, "DD-r²SCAN": 0.65, "HISS": 0.67, "r²SCAN": 0.6}, "absorbed_light_that_frees_the_carrier_eV": {"HISS": 6.32}, "direct_multiphonon_cross_section_at_300_K_cm²": {"HSE06": "under 1e-24", "DD-r²SCAN": "under 1e-24", "HISS": "under 1e-24", "r²SCAN": "under 1e-24"}, "in_HSE06": {"coupling_eV_per_u½Å": 0.016, "coupling_taken_at": "La_Zr–Y_Zr(-1)", "Sommerfeld_factor_at_300_K": 0.015}}, "hole_capture": {"reaction": "La_Zr–Y_Zr(-2) + h⁺ → La_Zr–Y_Zr(-1)", "centre": "attractive", "energy_released_eV": {"HSE06": 1.02, "DD-r²SCAN": 1.39, "HISS": 1.47, "r²SCAN": 0.41}, "barrier_rests_on_an_extended_curve_in": "HSE06, DD-r²SCAN, HISS and r²SCAN", "barrier_on_the_curves_eV": {"HSE06": 0.0, "DD-r²SCAN": 0.01, "HISS": 0.01, "r²SCAN": 0.05}, "Marcus's_barrier_eV": {"HSE06": 0.02, "DD-r²SCAN": 0.0, "HISS": 0.0, "r²SCAN": 0.08}, "emitted_light_eV": {"HISS": 0.17}, "absorbed_light_that_frees_the_carrier_eV": {"HSE06": 2.55, "DD-r²SCAN": 2.96, "HISS": 3.14, "r²SCAN": 1.6}, "doubts_on_the_cross_section": "A value over 1.7e-14 cm² passes what s-wave scattering allows at 300 K, so it only shows that the capture is very fast.", "direct_multiphonon_cross_section_at_300_K_cm²": {"HSE06": 7.9e-13, "DD-r²SCAN": 6.3e-13, "HISS": 7.3e-13, "r²SCAN": 1.3e-13}, "its_range_among_the_hybrids_in_decades": 0.1, "in_HSE06": {"coupling_eV_per_u½Å": 0.04, "coupling_taken_at": "La_Zr–Y_Zr(-1)", "Sommerfeld_factor_at_300_K": 18.0, "coefficient_at_300_K_cm³_per_s": 5.9e-06, "cross_section_cm²": {"150 K": 1.8e-12, "450 K": 4.6e-13}, "its_activation_energy_near_300_K_eV": -0.03}}, "agreement_between_methods": {"the_level_lies": {"in the gap's lower half": "HSE06, DD-r²SCAN, HISS and r²SCAN"}, "the_lower_barrier_on_the_curves_is": {"the hole's": "HSE06, DD-r²SCAN, HISS and r²SCAN"}, "the_electron's_capture_is": {"inverted": "HSE06, DD-r²SCAN, HISS and r²SCAN"}, "the_hole's_capture_is": {"not inverted": "HSE06 and r²SCAN", "inverted": "DD-r²SCAN and HISS"}, "range_of_λ_among_the_hybrids_as_percent_of_its_mean": 12}, "atoms_in_HSE06": {"orbital_that_takes_the_carrier": "By Löwdin's projections at x = 0.5 and one k-point, which can make like atoms differ, it has 44% on O3 (mostly p), 28% on O9 (mostly p) and 6% on La1 (mostly p), and 2% on the half of the atoms that is furthest from the defect.", "bonds_and_near_distances_that_change_most_Å_from_-1_to_-2": ["O3–O9 2.12 → 2.49", "O13–Y1 2.920 → 3.146", "Hf1–O9 2.179 → 2.055", "O3–La1 2.290 → 2.185", "O14–Hf2 2.158 → 2.259", "Hf2–O3 2.060 → 1.963", "O2–Y1 2.148 → 2.213"], "columns": "atom | place at x = 0, in Å from the defect's middle | move to x = 1, in Å | moments at x = 0 and 1, in μB | Bader charges likewise", "nearest_atoms": ["Y1 | 1.35 1.27 0.03 | -0.12 0.04 -0.10 | 0.00 0.00 | 2.27 2.26", "La1 | -1.35 -1.27 -0.03 | -0.01 -0.04 0.01 | 0.05 0.00 | 2.19 2.17", "O1 | 2.02 -0.56 -0.85 | 0.05 0.03 0.00 | 0.00 0.00 | -1.39 -1.39", "O2 | 2.67 2.39 1.31 | -0.03 -0.03 -0.03 | 0.00 0.00 | -1.40 -1.40", "O3 | -0.62 0.73 -0.86 | 0.05 -0.25 -0.11 | 0.51 0.00 | -1.04 -1.37", "O4 | 0.47 0.15 1.79 | 0.02 0.02 0.00 | 0.00 0.00 | -1.40 -1.40", "O5 | 0.04 -2.53 1.29 | 0.01 -0.01 0.03 | 0.00 0.00 | -1.38 -1.38", "O6 | 2.85 2.36 -1.36 | -0.01 0.01 -0.02 | 0.00 0.00 | -1.40 -1.40", "O7 | -3.35 -0.32 -0.88 | -0.03 -0.01 0.00 | 0.00 0.00 | -1.35 -1.35", "O8 | -0.06 2.71 1.28 | -0.02 0.00 -0.02 | 0.00 0.00 | -1.40 -1.40", "O10 | -2.12 -0.34 2.01 | 0.00 -0.01 0.02 | 0.00 0.00 | -1.37 -1.37", "O11 | -2.61 -2.85 -1.40 | -0.02 -0.02 -0.01 | 0.00 0.00 | -1.39 -1.40", "O12 | -2.74 -2.79 1.27 | -0.04 -0.03 0.03 | 0.01 0.00 | -1.37 -1.38", "O13 | 3.17 -0.32 1.68 | 0.04 -0.04 0.04 | 0.00 0.00 | -1.40 -1.40", "Hf1 | 1.55 3.66 -2.61 | -0.03 0.00 -0.01 | 0.02 0.00 | 2.77 2.76", "Hf2 | -1.17 1.36 -2.74 | 0.06 -0.02 0.09 | 0.00 0.00 | 2.75 2.75", "O14 | -2.72 2.30 -3.91 | -0.01 0.01 0.01 | 0.00 0.00 | -1.39 -1.39"]}, "curves_in_HSE06": {"columns": "x | Q in u½Å | the cell's energy in eV above its own minimum, of La_Zr–Y_Zr(-1) | of La_Zr–Y_Zr(-2). Brackets mark a point that the curve leaves out, as one charge's electrons are changing their state there or before it, and a dash one that wasn't obtained.", "points": ["-1.07 | -3.17 | 1.417 | 5.753", "-0.73 | -2.15 | 0.620 | 3.934", "-0.38 | -1.13 | 0.162 | 2.461", "0.00 | 0.00 | 0.000 | 1.252", "0.25 | 0.74 | 0.061 | 0.692", "0.50 | 1.48 | 0.228 | 0.303", "0.75 | 2.22 | 0.471 | 0.074", "1.00 | 2.95 | (0.714) | 0.000", "1.72 | 5.09 | – | 0.594", "2.11 | 6.25 | – | 1.395", "2.53 | 7.47 | – | 2.595"]}, "host_crystal": {"primitive_cell_Å": ["0.0000 5.0511 0.0000", "-0.0077 0.0000 5.0781", "5.2654 0.0000 -0.0080"], "supercell_matrix": [[-2, 1, -1], [1, -2, -1], [-1, -2, 1]], "nearest_image_Å": 12.5, "means_over_directions_in_r²SCAN": {"optical_permittivity": 4.88, "static_permittivity": 23.6, "mean_longitudinal_optical_phonon_meV": 83}, "masses_of_one_band_and_valley_in_HSE06": {"electron": {"density_of_states": 1.8, "harmonic_mean": 1.8}, "hole": {"density_of_states": 2.5, "harmonic_mean": 1.7}}}, "notes_on_the_results": {"notes_with_values_in_HSE06_unless_they_name_another_method": ["La_Zr–Y_Zr(-1) is never the lowest charge (a negative U), by at least 0.20 eV: 0 and -2 are equal at 1.15 eV from the valence band's edge.", "This La_Zr–Y_Zr(-2) lies 0.07 eV above the lowest that was found at that charge, and so is metastable. The level between the two charges' lowest states is at 0.95 eV from the valence band's edge.", "In the search for starts this pair at -2 lay above its separated parts at every Fermi level, so there it isn't bound, and would last only while they can't move."]}, "run_times": ["HSE06 relaxation and search for lower electronic states in our DFT code, 4 runs (144 atoms): 29 to 75 s each on one H100.", "HSE06 in our DFT code: both charges' relaxations, the points of both curves, and the searches for lower electronic states (144 atoms): 226 s on one H100.", "HSE06 relaxation of the perfect supercell, and band edges in the primitive cell, in our DFT code (144 atoms): 24 s on one H200.", "HSE06 electron–phonon couplings with the band edges in our DFT code (144 atoms): 137 s on one H100.", "DD-r²SCAN in our DFT code: both charges' relaxations, the points of both curves, and the searches for lower electronic states (144 atoms): 311 s on one H100.", "DD-r²SCAN relaxation of the perfect supercell, and band edges in the primitive cell, in our DFT code (144 atoms): 24 s on one H200.", "HISS in our DFT code: both charges' relaxations, the points of both curves, and the searches for lower electronic states (144 atoms): 272 s on one H100.", "HISS relaxation of the perfect supercell, and band edges in the primitive cell, in our DFT code (144 atoms): 34 s on one H200.", "r²SCAN in our DFT code: both charges' relaxations, the points of both curves, and the searches for lower electronic states (144 atoms): 1,093 s on 32 vCPUs (AMD EPYC 9755).", "r²SCAN relaxation of the perfect supercell, and band edges in the primitive cell, in our DFT code (144 atoms): 17 s on 32 vCPUs (AMD EPYC)."]}